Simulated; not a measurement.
{"formula": "RbLiThSe3", "space_group": "Cmcm", "property": "refractive index and optical absorption", "method": {"name": "r²SCAN+rVV10 by independent particles, moved to HSE06's gap, without excitons, local fields, phonons or spin–orbit coupling", "program": "dft", "known_error": "In our tests on 54 crystals with direct gaps over 1.2 eV, it missed the refractive index measured below the gap by 3% on average, while Abbe numbers were about a quarter too high, and absorption near the edge was often only half the measured."}, "notes": ["The onsets share the error of HSE06's gap. In our tests on 150 semiconductors to which it gave 1 to 4 eV, HSE06 missed the measured gap by 0.3 eV on average, and was up to about 1 eV too narrow in ionic ones.", "Coordinates of k are in the reciprocal axes of the conventional cell.", "The remaining notes are on the crystal's structure and ground state.", "The gap in r²SCAN+rVV10 is typically 20 to 30% too narrow, by our tests."], "structure": {"cell": {"a": 4.328, "b": 14.543, "c": 11.193}, "sites": [["Rb", "4c", 0, 0.2586, 0.25], ["Li", "4c", 0, 0.5387, 0.25], ["Th", "4a", 0, 0, 0], ["Se", "4c", 0, 0.9439, 0.25], ["Se", "8f", 0, 0.3728, 0.5555]], "relaxed_in": "r²SCAN+rVV10", "starting_structure": "a calculated one from the Open Quantum Materials Database"}, "values": {"refractive_index_at_long_wavelengths": 2.28, "electronic_permittivity": 5.21, "refractive_index_at_589_nm": 2.42, "refractive_index_at_589_nm_by_polarisation": {"along a": 2.52, "along b": 2.29, "along c": 2.45}, "birefringence_at_long_wavelengths": 0.181, "birefringence_at_589_nm": 0.235, "abbe_number": 11, "onset_of_direct_absorption_at_1_per_μm_eV": 3.46, "onset_above_band_gap_eV": 0.28, "onset_of_direct_absorption_at_10_per_μm_eV": 3.67, "direct_absorption_at_589_nm_per_μm": 0, "efficiency_of_an_ideal_solar_cell_0.5_μm_thick_by_direct_absorption_percent": 1.3}, "ground_state": {"method": "r²SCAN+rVV10", "program": "dft", "energy_above_hull_meV_per_atom": 0, "magnetic_order": "none"}, "notes_on_the_results": {"notes": ["Every transition is moved up by 0.38 eV, which makes the least direct gap 3.19 eV, as in HSE06. That is also its band gap, to within 0.02 eV.", "The transition across r²SCAN+rVV10's least direct gap, at the zone-boundary point k = (0, 1, 0), is forbidden or nearly so: its Kane energy 2|p|²/m is under 0.01 eV. The first transition at that point whose mean Kane energy is 1 eV or more lies 0.26 eV higher.", "Some polarisation reaches 1 per μm at 3.44 eV, and at 3.61 eV all of them do, a spread of 0.18 eV. By axis, it is first reached at 3.44 eV along a, 3.61 eV along b and 3.52 eV along c.", "Up to 10 eV, the mean ε₂, smoothed by 0.1 eV, has peaks of 9.1 at 4.4 eV and 6.4 at 7.3 eV.", "Sunlight (AM1.5G) offers 1.1 mA/cm² above the band gap of 3.18 eV, of which a film 500 nm thick on a mirror, with no reflection at its front, absorbs 0.5. With only the radiative loss of a perfect absorber with that gap, a film's efficiency would be 1.3%.", "Spin–orbit coupling, which is left out, narrows the band gap by 0.07 eV, but hardly changes the least direct one."]}, "run_times": {"this_property": ["HSE06 single point with band energies (12 atoms, 24 k-points, bands at 8 k-points): 16 s on 16 vCPUs (AMD EPYC).", "r²SCAN+rVV10 single point with independent-particle optics (12 atoms, 81 k-points, 159 bands, k·p interpolation between the k-points): 1.9 min on 4 vCPUs (AMD EPYC).", "r²SCAN+rVV10 single point with independent-particle optics (12 atoms, 81 k-points, 1 k-point for the optics, 51 empty bands): 51 s on 4 vCPUs (Intel Xeon).", "Together these used 15 vCPU-minutes."]}}